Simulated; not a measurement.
{"property": "capture of carriers at a defect's level", "host": "zinc-blende GaAs", "formula": "GaAs", "space_group": "F-43m", "defect": "S on a site of As next to an interstitial H", "symbol": "S_As–H_i", "level": "(+2/+1)", "method": "Every value is calculated by DFT, and not measured, in our plane-wave PAW DFT code. Each is under its method's name: the screened hybrid HSE06; DD-r²SCAN, which is r²SCAN with a share of 1/ε∞ = 0.086 of unscreened exact exchange; the middle-range hybrid HISS; or plain r²SCAN, whose gap is too narrow. The cell has 216 sites, on r²SCAN's lattice, with one mean-value k-point and smooth cutoffs centred on 480 eV (HSE06 and HISS) and 510 eV (DD-r²SCAN and r²SCAN). The defect's runs and the band edges take large frozen cores for As. Each charge's start came from a search of many sites, shapes and spins in r²SCAN and HSE06, on an earlier build. HSE06 relaxed those starts. To find two states that a downhill path joins, one charge's structure is then given the other charge and relaxed. Each method relaxed both states at those spins, and followed each along the line through the minima, with closed shells kept unpolarised. Lower electronic states were searched for at both minima's structures, and not at the other points. The points take a looser SCF tolerance than the default, which moved a test's energy by under 0.2 meV. Where the carrier leaves its orbital on the defect, the difference of the two curves is extended as a straight line. Levels have Kumagai and Oba's correction (Phys. Rev. B 89, 195205), and count from that method's own band edges. The ions beyond the cell are added, as a second vibration that a point charge displaces, to the relaxation energies, Huang–Rhys factors, light, barriers and cross-sections. Cross-sections follow Alkauskas, Yan and Van de Walle (Phys. Rev. B 90, 075202), on each method's anharmonic curves. All take HSE06's electron–phonon coupling with the bands within 26 meV of the edge, uncorrected for the cell's charge, and a point charge's Sommerfeld factor at HSE06's harmonic mean mass. That analysis is by our own code. There is no spin–orbit coupling, dispersion term, vibrational entropy or narrowing of the gap by vibrations.", "lab_check": {"result": "This kind missed most of the marks that were set before it was compared with measurements. Only its levels passed. The figures are HSE06's, mostly for Si, Ge and GaN, and no gate oxide or silicon nitride was checked.", "levels": "Passed in HSE06 and DD-r²SCAN, and missed in the other two. 55 of 57 were found, and missed by 0.13 eV on average (10% of the gap), and by up to 0.67. DD-r²SCAN's missed by 0.13, HISS's by 0.18 and r²SCAN's by 0.28. Differences within a host missed by 0.14 eV, which is 90% of their mean size, though those over 0.2 eV had the right sign in 93% of pairs. The only three in oxides (Ga₂O₃ and ZnO) were all about 0.4 eV too shallow (34 to 71% of their depth). HSE06's gaps of GaN and AlN are 8% too narrow, and the other hybrids' 5 to 16% too wide. Oxides' gaps may be further off.", "relaxation_energies": "Missed. 20 were too large by 0.17 eV on average (53% of the measured mean), as an offset and not a factor, and the other hybrids' were larger still. In GaN about 0.07 eV of that comes from how the measured ones are defined. Changes within a host were good to 28%, and those over 0.1 eV had the right sign in 96% of pairs. Ten phonon energies were 37% too low, largely as they leave out the ions beyond the cell.", "light": "Missed. All 16 energies were too low, by 0.45 eV on average (17%; DD-r²SCAN's missed by 12% and HISS's by 11%) and by up to 1.3 in ZnO, though changes over 0.2 eV within a host all had the right sign. Ten widths in GaN were within 11% on average, but their order was unreliable.", "cross_sections": "Missed badly. 30 of 44 got a value. The 16 that release under three times their relaxation energy were off by a median factor of 10, and by up to 10⁵. The other 14 were off by a median factor of about 6,000, and by up to 10¹⁰ or more, nearly all too low, as were all 7 at attractive centres.", "barriers": "Missed. The cross-sections' own had a value for only 11, which missed by 0.02 eV on average, or as much as their size. Of the 16 classical barriers on the curves, 8 were under 0.1 eV, and the rest were 0.12 to 2.3 eV. So a high barrier or a small cross-section here doesn't show that the real capture is slow."}, "known_error": "A random sample, of 69 levels of 25 defects, was repeated in HSE06 in a cell about twice as large, at one k-point. In gaps over 2 eV the levels moved by 0.3% of the gap on average, the relaxation energies by 1.5% of their mean and the barriers by 5% of theirs. In narrower gaps those were 1.3%, 7% and 27%, the last mostly in a few cases. Cross-sections typically moved under twofold, but at worst by over 10⁵ (in Ge). By the later, fuller set of those repeats, about one in nine distances between the minima, and one in seven Huang–Rhys factors, moved by 10% or more. Searching 26 crossings in all coordinates changed their barriers by about 20% of their mean, and lowered 5 by over 0.1 eV. In a small cell, VASP's HSE06 repeated 172 sums of the two relaxation energies to 0.3% of their mean in the wider gaps, and to 0.5% in the narrower. In one more it ended in another electronic state, and was 55% higher. A barrier that rests on an extended curve is rough. Searching 61 defects again, with three times the random moves, found a lower state at 7 of their 183 stable charges (4%).", "definitions": "Q is the mass-weighted distance along the straight line from the higher charge's minimum (x = 0) to the lower's (x = 1). A charge's relaxation energy is its energy at the other's structure above its own minimum. Its phonon energy is from the cell's curvature along Q about that minimum, and its Huang–Rhys factor counts the phonons in its relaxation. A barrier on the curves is the least classical energy at which the two states meet, with the carrier at its band's edge. Tunnelling or a crossing off the line can make a real activation energy far lower, and a repulsive centre's field adds to it. Marcus's is (released − λ)²/4λ, for the mean relaxation energy λ, where the two are within twofold. A capture is inverted if it releases more than the final charge's relaxation energy. Light's energies are vertical ones, between the level and that band's edge. They're given where they lie in the gap and both charges keep the carrier on the defect, and don't show that it glows. A width is at half height, for a Gaussian. It takes one vibration along the line for all those in the cell, and so is narrower than they would give wherever soft and stiff ones both take part. A cross-section is for direct capture by many phonons alone, into one final structure, and is the coefficient over √(3kT/m), with the density-of-states mass. It leaves out capture through excited or hydrogen-like states, other vibrations, Auger capture and light, so a real one can be far larger. The carrier is taken to be in its band, though many oxides trap holes by themselves. A host's atom between the sites, with an empty site beside it, has sometimes just swung aside by about 1 Å, with its bonds whole. A small v is a vacancy.", "notes_with_values_in_HSE06_unless_they_name_another_method": ["Some of these results are doubtful; see the notes after them."], "band_gap_eV": {"HSE06": 1.35, "DD-r²SCAN": 1.35, "HISS": 1.72, "r²SCAN": 0.96}, "level_above_valence_band_eV": {"HSE06": 0.93, "DD-r²SCAN": 0.87, "HISS": 1.11, "r²SCAN": 0.66}, "distance_between_the_minima_u½Å": {"HSE06": 3.04, "DD-r²SCAN": 2.94, "HISS": 2.98, "r²SCAN": 2.88}, "longest_move_of_an_atom_Å": {"HSE06": 0.23, "DD-r²SCAN": 0.21, "HISS": 0.22, "r²SCAN": 0.21}, "part_of_each_relaxation_energy_from_ions_beyond_the_cell_eV": 0.01, "states": [{"charge": 2, "net_spin_μB": 0, "structure_in_HSE06": "One S lies on a 4-fold site of As, with 4 Ga at 2.36 to 2.53 Å. One H lies between the sites, with 1 As at 1.54 Å and 1 Ga at 1.86 Å. Those two atoms are 3.14 Å apart. Of the host's other atoms, these have drawn apart: Ga–As from 2.45 to 3.39 Å.", "relaxation_energy_eV": {"HSE06": 0.4, "DD-r²SCAN": 0.4, "HISS": 0.5, "r²SCAN": 0.35}, "phonon_energy_meV": {"HSE06": 20, "DD-r²SCAN": 21, "HISS": 24, "r²SCAN": 19}, "Huang_Rhys_factor": {"HSE06": 20.0, "DD-r²SCAN": 19.0, "HISS": 21.0, "r²SCAN": 18.0}}, {"charge": 1, "net_spin_μB": 1, "structure_in_HSE06": "One S lies on a 4-fold site of As, with 4 Ga at 2.43 to 2.48 Å and 1 H at 3.11 Å. One H lies between the sites, with 1 Ga at 1.65 Å and 1 As at 1.74 Å. Those two atoms are 3.11 Å apart. Of the host's other atoms, these have drawn apart: Ga–As from 2.45 to 3.36 Å.", "relaxation_is_a_rough_one_from_an_extended_curve_in": "r²SCAN", "relaxation_energy_eV": {"HSE06": 0.33, "DD-r²SCAN": 0.34, "HISS": 0.38, "r²SCAN": 0.3}, "phonon_energy_meV": {"HSE06": 18, "DD-r²SCAN": 18, "HISS": 19, "r²SCAN": 17}, "Huang_Rhys_factor": {"HSE06": 18.0, "DD-r²SCAN": 18.0, "HISS": 19.0, "r²SCAN": 17.0}}], "electron_capture": {"reaction": "S_As–H_i(+2) + e⁻ → S_As–H_i(+1)", "centre": "attractive", "energy_released_eV": {"HSE06": 0.42, "DD-r²SCAN": 0.48, "HISS": 0.61, "r²SCAN": 0.3}, "barrier_rests_on_an_extended_curve_in": "HSE06, DD-r²SCAN, HISS and r²SCAN", "barrier_on_the_curves_eV": {"HSE06": 0.01, "DD-r²SCAN": 0.03, "HISS": 0.06, "r²SCAN": 0.0}, "Marcus's_barrier_eV": {"HSE06": 0.0, "DD-r²SCAN": 0.01, "HISS": 0.02, "r²SCAN": 0.0}, "emitted_light_eV": {"HSE06": 0.09, "DD-r²SCAN": 0.15, "HISS": 0.23}, "its_width_at_0_K_eV": {"HISS": 0.17}, "absorbed_light_that_frees_the_carrier_eV": {"HSE06": 0.82, "DD-r²SCAN": 0.88, "HISS": 1.11, "r²SCAN": 0.65}, "direct_multiphonon_cross_section_at_300_K_cm²": {"HSE06": 3e-13, "DD-r²SCAN": 1.8e-13, "HISS": 5.6e-14, "r²SCAN": 2.8e-13}, "its_range_among_the_hybrids_in_decades": 0.7, "in_HSE06": {"coupling_eV_per_u½Å": 0.041, "coupling_taken_at": "S_As–H_i(+1)", "Sommerfeld_factor_at_300_K": 5.9, "coefficient_at_300_K_cm³_per_s": 1.4e-05, "cross_section_cm²": {"150 K": 5.9e-13, "450 K": 1.9e-13}, "its_activation_energy_near_300_K_eV": -0.03}}, "hole_capture": {"reaction": "S_As–H_i(+1) + h⁺ → S_As–H_i(+2)", "centre": "repulsive", "energy_released_eV": {"HSE06": 0.93, "DD-r²SCAN": 0.87, "HISS": 1.11, "r²SCAN": 0.66}, "barrier_on_the_curves_eV": {"HSE06": 0.22, "DD-r²SCAN": 0.16, "HISS": 0.23, "r²SCAN": 0.08}, "Marcus's_barrier_eV": {"HSE06": 0.22, "DD-r²SCAN": 0.17, "HISS": 0.25, "r²SCAN": 0.09}, "emitted_light_eV": {"HSE06": 0.54, "DD-r²SCAN": 0.47, "HISS": 0.61, "r²SCAN": 0.31}, "its_width_at_0_K_eV": {"HSE06": 0.2, "DD-r²SCAN": 0.2, "HISS": 0.24, "r²SCAN": 0.19}, "absorbed_light_that_frees_the_carrier_eV": {"HSE06": 1.26, "DD-r²SCAN": 1.2, "HISS": 1.49}, "direct_multiphonon_cross_section_at_300_K_cm²": {"HSE06": 3.1e-19, "DD-r²SCAN": 1.7e-18, "HISS": 2.1e-19, "r²SCAN": 2.1e-17}, "its_range_among_the_hybrids_in_decades": 0.9, "in_HSE06": {"coupling_eV_per_u½Å": 0.0041, "coupling_taken_at": "S_As–H_i(+2)", "Sommerfeld_factor_at_300_K": 0.13, "coefficient_at_300_K_cm³_per_s": 4.8e-12, "cross_section_cm²": {"150 K": 4.3e-21, "450 K": 2.6e-18}, "its_activation_energy_near_300_K_eV": 0.15}}, "agreement_between_methods": {"the_level_lies": {"in the gap's upper half": "HSE06, DD-r²SCAN, HISS and r²SCAN"}, "the_lower_barrier_on_the_curves_is": {"the electron's": "HSE06, DD-r²SCAN, HISS and r²SCAN"}, "the_electron's_capture_is": {"inverted": "HSE06, DD-r²SCAN and HISS", "not inverted": "r²SCAN"}, "the_hole's_capture_is": {"inverted": "HSE06, DD-r²SCAN, HISS and r²SCAN"}, "range_of_λ_among_the_hybrids_as_percent_of_its_mean": 20}, "atoms_in_HSE06": {"orbital_that_takes_the_carrier": "By Löwdin's projections at x = 0.5 and one k-point, which can make like atoms differ, it has 32% on As1 (mostly p) and 26% on Ga1 (mostly p), and 8% on the half of the atoms that is furthest from the defect.", "bonds_and_near_distances_that_change_most_Å_from_+2_to_+1": ["Ga1–H1 1.857 → 1.650", "As1–H1 1.540 → 1.740", "Ga1–S1 2.364 → 2.446", "Ga2–S1 2.504 → 2.430", "Ga7–As1 2.477 → 2.427", "As1–Ga5 2.469 → 2.420"], "columns": "atom | place at x = 0, in Å from the defect's middle | move to x = 1, in Å | moments at x = 0 and 1, in μB | Bader charges likewise", "nearest_atoms": ["H1 | 0.30 -1.09 1.09 | -0.15 0.07 -0.07 | 0.00 0.05 | -0.34 -0.29", "S1 | -0.30 1.09 -1.09 | -0.01 0.07 -0.07 | 0.00 0.05 | -0.98 -0.99", "As1 | -0.53 -2.01 2.01 | -0.10 -0.11 0.11 | 0.00 0.36 | -0.29 -0.54", "Ga1 | 1.43 -0.05 0.05 | -0.17 -0.11 0.11 | 0.00 0.18 | 0.93 0.88", "Ga2 | 1.15 2.54 -2.53 | -0.01 0.00 0.00 | 0.00 0.01 | 0.88 0.90", "Ga3 | -1.76 -0.41 -2.51 | 0.02 0.04 0.01 | 0.00 0.00 | 0.89 0.90", "Ga4 | -1.76 2.51 0.41 | 0.02 -0.01 -0.04 | 0.00 0.00 | 0.89 0.90", "Ga5 | -1.81 -3.30 0.34 | -0.01 -0.01 0.04 | 0.00 0.01 | 0.81 0.82", "Ga6 | -1.81 -0.34 3.31 | -0.01 -0.04 0.01 | 0.00 0.01 | 0.81 0.82", "Ga7 | 1.16 -3.29 3.29 | -0.03 0.00 0.00 | 0.00 0.02 | 0.81 0.82"]}, "curves_in_HSE06": {"columns": "x | Q in u½Å | the cell's energy in eV above its own minimum, of S_As–H_i(+2) | of S_As–H_i(+1). Brackets mark a point that the curve leaves out, as one charge's electrons are changing their state there or before it, and a dash one that wasn't obtained.", "points": ["-2.16 | -6.57 | 2.588 | –", "-1.62 | -4.92 | 1.411 | –", "-1.11 | -3.36 | 0.624 | –", "-0.58 | -1.76 | 0.161 | (0.582)", "0.00 | 0.00 | 0.000 | 0.316", "0.25 | 0.76 | 0.026 | 0.183", "0.50 | 1.52 | 0.102 | 0.082", "0.75 | 2.28 | 0.222 | 0.021", "1.00 | 3.04 | 0.384 | 0.000", "1.65 | 5.01 | 0.982 | 0.153", "2.27 | 6.89 | 1.794 | 0.630", "2.84 | 8.64 | (2.779) | 1.422", "3.43 | 10.41 | – | 2.600"]}, "host_crystal": {"primitive_cell_Å": ["2.8340 -2.8341 0.0000", "-2.8340 0.0000 -2.8340", "2.8340 2.8341 0.0000"], "supercell_matrix": [[3, 6, 3], [3, 0, 3], [3, 0, -3]], "nearest_image_Å": 17, "means_over_directions_in_r²SCAN": {"optical_permittivity": 11.67, "static_permittivity": 13.6, "mean_longitudinal_optical_phonon_meV": 36}, "masses_of_one_band_and_valley_in_HSE06": {"electron": {"density_of_states": 0.061, "harmonic_mean": 0.061}, "hole": {"density_of_states": 0.58, "harmonic_mean": 0.13}}}, "notes_on_the_results": {"notes_with_values_in_HSE06_unless_they_name_another_method": ["This S_As–H_i(+1) lies 0.14 eV above the lowest that was found at that charge, and so is metastable. The level between the two charges' lowest states is at 0.79 eV from the valence band's edge.", "S_As–H_i(+1) is never the lowest charge (a negative U), by at least 0.48 eV: +2 and 0 are equal at 0.32 eV from the valence band's edge.", "In the search for starts this pair at +2 lay above its separated parts at every Fermi level, so there it isn't bound, and would last only while they can't move.", "In this host bonds that should be equal can come out slightly unequal. "]}, "run_times": ["HSE06 relaxation and search for lower electronic states in our DFT code, 4 runs (217 atoms): 40 to 63 s each on one H100.", "HSE06 in our DFT code: both charges' relaxations, the points of both curves, and the searches for lower electronic states (217 atoms): 416 s on one H100.", "HSE06 relaxation of the perfect supercell, and band edges in the primitive cell, in our DFT code (216 atoms): 14 s on one H200.", "HSE06 electron–phonon couplings with the band edges in our DFT code (217 atoms): 490 s on one H100.", "DD-r²SCAN in our DFT code: both charges' relaxations, the points of both curves, and the searches for lower electronic states (217 atoms): 503 s on one H100.", "DD-r²SCAN relaxation of the perfect supercell, and band edges in the primitive cell, in our DFT code (216 atoms): 17 s on one H100.", "HISS in our DFT code: both charges' relaxations, the points of both curves, and the searches for lower electronic states (217 atoms): 486 s on one H100.", "HISS relaxation of the perfect supercell, and band edges in the primitive cell, in our DFT code (216 atoms): 37 s on one H100.", "r²SCAN in our DFT code: both charges' relaxations, the points of both curves, and the searches for lower electronic states (217 atoms): 2,940 s on 32 vCPUs (AMD EPYC 9755).", "r²SCAN relaxation of the perfect supercell, and band edges in the primitive cell, in our DFT code (216 atoms): 69 s on 32 vCPUs (AMD EPYC 9755)."]}